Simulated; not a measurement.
{"title": "Diffusion of Mo through Ag, by vacancies", "series": ["Guests in Ag, on the host's site", "Mo in elemental metals, on the host's site"], "method": "Plane-wave PAW DFT in our DFT code, in a neutral periodic cell of the ideal crystal, of fixed size, at 0 K, with no zero-point energy or spin–orbit coupling. The learned potential PET-MAD-S 1.6 proposed starting structures, and gives none of the values. r²SCAN relaxed them with quicker settings: a 2×2×2 k-mesh, a smearing of 0.2 eV, coarser grids, larger cores for a host's late metals, and plane waves that fade out around 390 eV. r²SCAN's energies are single points at those structures, on a 6×6×6 mesh (interpolated from a coarser one) with that cutoff at 450 eV and a search for lower electronic and magnetic states, and are extrapolated from a smearing of 0.1 eV to none. PBEsol, RPBE and optB86b-vdW gave single points on the coarse mesh, with spin only where r²SCAN has moments and with those structures stretched to each one's own lattice, and take r²SCAN's correction for the mesh. As a second code, VASP repeated r²SCAN's single points on the coarse mesh, at 600 eV and with its own PAW datasets, and takes the same correction. It's left out where its run seems to have lost the guest's moment, or didn't converge.", "search": "The potential found 3 forms and tried 30 paths between them. r²SCAN then made 4 relaxations, screened the saddles that could matter by single points, and made 2 climbing-image elastic bands, from bent starts. No saddle's vibrations were calculated. The search allows one vacancy, within 5.3 Å of the guest, and at most one host atom on a wrong site, so it leaves out clusters of vacancies. This is diffusion through the perfect lattice, while in a real film grain boundaries are often much faster.", "definitions": "The migration barrier is the highest saddle of the lowest path found on which the guest can travel without end, over the defect's lowest form. The pair has to travel as a whole, so the vacancy must also get round the guest, or leave it and come back. A binding energy is positive where the two attract. The activation energies are the highest saddle over the lone guest on its site, with and without the cost of making the vacancy, and hold at low temperature while few guests are paired. But where a vacancy costs less than the binding energy, most guests on these sites are paired in equilibrium, so the one with equilibrium vacancies counts from the pair, and equals the migration barrier. Clusters aren't allowed for. A guest that prefers another sort of site has to pay that difference too. A removed host atom joins the host. A relaxation volume is by how much the defect would swell a free crystal, and directions are on the conventional cell's three axes.", "known_errors": "Against measurements, the main method's activation energies were 7% off on average (0.23 eV, and at worst 32% too low, for Pt in Pt) for self-diffusion in 9 metals, and 6% off on average (0.22 eV, and at worst 17% too high, for Al in Zr) for 14 solutes in Ni, W, Ti and Zr. Differences between guests in one host were off by 0.28 eV, which is 74% of their mean size, and 10 of the 11 over 0.3 eV had the right sign. That misses our mark for the differences. The barrier wasn't checked apart from the other terms. In tests, a final mesh 1.6 times as dense moved 9 barriers by 0.01 eV on average (0.4% of their size, and 0.03 eV at most), and 21 vacancies' formation energies by 0.03 eV on average (1.4% of their size, and 0.13 eV at most). Cells of twice the size moved 14 barriers by 0.09 eV on average (3.0% of their size, and 0.39 eV at most), and 12 vacancies' formation energies by 0.07 eV on average (2.3% of their size, and 0.29 eV at most). VASP in our DFT code's place moved 7 barriers by 0.01 eV on average (0.3% of their size, and 0.02 eV at most), and 4 vacancies' formation energies by 0.01 eV on average (0.3% of their size, and 0.02 eV at most). The search can miss a lower path or form. Of 53 routes that a test searched again, twice as hard and with other potentials, 4 ended with a saddle or a resting form over 0.1 eV lower, and 2 with one that much higher, by up to 23% of the barrier. Binding energies are less sure in proportion. The denser mesh moved 7 of them by 0.03 eV on average (9% of their size, and 0.06 eV at most), and the larger cells moved 10 by 0.04 eV (10%, and 0.14 eV at most).", "host": {"name": "Ag", "structure": "face-centred cubic", "space_group": "Fm-3m (225)", "r²SCAN lattice constants, Å": [4.105, 4.105, 4.105], "r²SCAN bulk modulus, GPa": 104, "supercell": "108 sites, at least 12.31 Å from their images"}, "values": {"migration barrier, eV": {"r²SCAN": 0.82, "PBEsol": 1.14, "RPBE": 0.88, "optB86b-vdW": 1.05}, "vacancy's formation energy, eV": {"r²SCAN": 0.84, "PBEsol": 0.99, "RPBE": 0.64, "optB86b-vdW": 0.95, "r²SCAN in VASP": 0.84}, "activation energy with equilibrium vacancies, eV": {"r²SCAN": 1.67, "PBEsol": 2.15, "RPBE": 1.51, "optB86b-vdW": 1.98}, "binding energy of the lowest pair, eV": {"r²SCAN": 0.0, "PBEsol": -0.01, "RPBE": 0.0, "optB86b-vdW": 0.01}, "activation energy at a fixed concentration of vacancies, eV": {"r²SCAN": 0.83, "PBEsol": 1.16, "RPBE": 0.88, "optB86b-vdW": 1.04}, "r²SCAN binding energy of a pair 5.03 Å apart, partly with the quicker settings, eV": -0.01, "the path's highest hop that moves the guest": {"in which": "the guest moves 2.77 Å", "its top over the lowest pair, eV": {"r²SCAN": 0.82, "PBEsol": 1.14, "RPBE": 0.88, "optB86b-vdW": 1.05}}, "directions": "That barrier is for travel in all three dimensions.", "agreement": "r²SCAN, PBEsol, RPBE and optB86b-vdW put the migration barrier from 0.82 to 1.14 eV, a spread of 39% of r²SCAN's value."}, "rates": {"about": "Each is log₁₀ of a rate in s⁻¹, as ν exp(−E/kT) with that functional's energy. ν is 2.1 THz, the frequency in a sine-shaped well of the limiting hop's r²SCAN height, length and mass. That leaves out the entropy and the number of equivalent hops, which can add two or more decades, and an error of 0.1 eV is 0.75 decades at 400 °C.", "one pair's passages over the highest saddle": {"100 °C": {"r²SCAN": 1.2, "PBEsol": -3.1, "RPBE": 0.4, "optB86b-vdW": -1.8}, "400 °C": {"r²SCAN": 6.2, "PBEsol": 3.8, "RPBE": 5.7, "optB86b-vdW": 4.5}, "800 °C": {"r²SCAN": 8.5, "PBEsol": 7.0, "RPBE": 8.2, "optB86b-vdW": 7.4}}, "one guest atom's, with equilibrium vacancies": {"100 °C": {"r²SCAN": -10.2, "PBEsol": -16.7, "RPBE": -8.1, "optB86b-vdW": -14.5}, "400 °C": {"r²SCAN": -0.1, "PBEsol": -3.8, "RPBE": 1.0, "optB86b-vdW": -2.5}, "800 °C": {"r²SCAN": 4.5, "PBEsol": 2.2, "RPBE": 5.2, "optB86b-vdW": 3.0}}}, "the lowest form, in r²SCAN": {"form": "The guest is on a site of Ag, 0.0 Å from its centre. Empty site: Ag (4.1 Å from the guest).", "guest's nearest atoms' distances, Å": {"Ag": [2.91, 2.91, 2.91, 2.91, 2.91, 2.91, 2.91, 2.91, 2.91, 2.91, 2.91, 2.91]}, "guest's Bader charge, e": 0.65, "guest's Bader volume, Å³": 17.2, "guest's moment, μB": 2.95, "relaxation volume, Å³": -3.7, "guest's moment in the other methods, μB": {"PBEsol": 1.83, "RPBE": 2.81, "optB86b-vdW": 2.12}, "atoms around the guest (x y z from it, Å)": "Ag 2.05 -0.01 -2.05; Ag 2.05 -0.01 2.05; Ag 2.03 -2.08 0.00; Ag 0.00 -2.08 -2.03; Ag -2.06 -0.01 2.05; Ag 0.00 -2.08 2.03; Ag -2.06 -0.01 -2.05; Ag -2.03 -2.08 0.00; Ag 2.06 2.06 0.00; Ag 0.00 2.06 -2.06; Ag 0.00 2.06 2.06; Ag -2.06 2.06 0.00"}, "the highest saddle, in r²SCAN": {"on a hop in which": "the guest moves 2.77 Å", "guest's nearest atoms' distances, Å": {"Ag": [2.73, 2.73, 2.74, 2.74, 3.11, 3.11, 3.11, 3.11]}, "guest's Bader charge, e": 0.63, "guest's Bader volume, Å³": 21.2, "guest's moment, μB": 3.44, "relaxation volume, Å³": -0.9, "atoms around the guest (x y z from it, Å)": "Ag -1.08 1.08 2.27; Ag 1.08 -1.08 2.27; Ag -1.07 1.08 -2.28; Ag 1.08 -1.07 -2.28; Ag -2.96 0.97 -0.01; Ag -0.97 2.96 -0.01; Ag 2.96 -0.97 -0.01; Ag 0.97 -2.96 -0.01"}, "path": {"about": "Energies here are r²SCAN's with the quicker settings, over form A, which is the lowest with the final ones. These hops can be repeated without end, and each round advances the guest by 2.05 Å along [0 0 1] on average.", "forms": {"A": {"energy, eV": 0.0, "form": "The guest is on a site of Ag, 0.0 Å from its centre. Empty site: Ag (4.1 Å from the guest)."}, "B": {"energy, eV": 0.11, "form": "The guest is on a site of Ag, 0.06 Å from its centre. Empty site: Ag (2.8 Å from the guest)."}}, "hops": [{"from": "A", "to": "B", "in which": "an atom of Ag moves 2.81 Å", "top, eV": 0.6}, {"from": "B", "to": "B", "in which": "the guest moves 2.77 Å", "top, eV": 0.8}, {"from": "B", "to": "A", "in which": "an atom of Ag moves 2.81 Å", "top, eV": 0.6}]}, "run_times": ["r²SCAN relaxation of the perfect supercell, in our DFT code (108 atoms): 87 s on 16 vCPUs (AMD EPYC).", "r²SCAN single points at the full cutoff, on the fine mesh with a search for lower electronic states, and on the coarse mesh, in our DFT code, 6 runs (107 to 108 atoms): 34 to 44 s each on one H100.", "single points in PBEsol, RPBE, optB86b-vdW, in our DFT code, 4 runs (107 to 108 atoms): 11 to 74 s each on one H100.", "relaxations of a reference crystal or molecule in each functional, in our DFT code, 4 runs (1 atoms): 5 to 16 s each on 8 vCPUs (AMD EPYC, Intel Xeon).", "a search for forms and paths with the learned potential PET-MAD-S 1.6, which only proposes structures (107 atoms): 452 s on 8 vCPUs (Intel Xeon).", "a stretch of the search for the lowest path, which is many r²SCAN relaxations and elastic bands, in our DFT code (107 atoms): 84 s on one H100.", "a search for single sites' forms with the learned potential PET-MAD-S 1.6, which only proposes structures, 2 runs (107 to 108 atoms): 121 to 145 s each on 4 vCPUs (AMD EPYC, Intel Xeon).", "r²SCAN relaxations of one site, in our DFT code, 2 runs (107 to 108 atoms): 76 to 465 s each on 8 vCPUs (AMD EPYC, AMD EPYC 9755)."]}